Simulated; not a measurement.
{"material": "amorphous SiO₂/largely crystalline HfO₂ with an oxide layer of 75% Lu and 25% P", "family": "dipole layers between amorphous silica and largely crystalline hafnia", "design": {"dopant": "Lu", "codopant": "P", "share": 25}, "added_cations_1e14_per_cm2": {"Lu": 5.44, "P": 1.81}, "method": "Learned potentials made this structure. NEP89 quenched the two films, and PET-MAD relaxed them, and then, with every mass set to 25 u, melted the middle of the stack at 5000 K, held it at 3200 K for 4.5 ps, cooled it to 1400 K in 9 ps and then to 100 K, and relaxed it. r²SCAN at 500 eV (PAW, Γ point, dipole correction) then relaxed it for up to 12 steps, towards 0.12 eV/Å. Atoms tagged 0 stayed where the potentials put them, and those tagged 2 moved as one body. The undoped stacks' and crystalline oxides' values were calculated beforehand in the DFT code, with the same PAW files. A threshold shift is the vacuum step of a blank, which is the same stack with a layer of HfO₂, less this stack's. In trials with P alone, no chain of bonds joined the silica to the hafnia in 3 of 16 cells. The shift of such a cell is that of two separate faces with the oxide between them, and not of a bonded gate stack.", "check_against_measurements": "This method missed its check: for six elements, differences between mean shifts were 0.32 V off, where 0.25 was allowed and predicting no change gives 0.44. That supports a large change's direction, and not its size. The other quantities are unchecked. No measured shift was compared for Lu. No measured shift was compared for P.", "limits": "There is no silicon channel, gate metal or fixed charge, and the layer was put at the interface by hand. The potentials have no explicit long-range electrostatics. PET-MAD's energies favour large dipoles more than r²SCAN's do, so it probably exaggerates differences between layers. The slab's free faces can set its gap. The melt's height is fixed by an assumed volume for each oxide, which the added thickness mostly repeats.", "note": "This is one small glass. Its step scatters from glass to glass by 0.6 to 1.2 V, depending on the layer, so only the mean of many is a prediction. A state's shares are as the DFT code divides it among the atoms, and another division would give other shares.", "zero_of_the_shifts": "The blank only adds HfO₂ to HfO₂, which should shift nothing, yet its vacuum step lies 0.26 ± 0.05 V from that of the stack with no layer, for an unknown cause. So the zero of these shifts is unsure by about that much, and those from the blank were mostly more negative than the measured ones.", "threshold_shift_of_all_cells_V": {"mean": -0.301, "standard_error": 0.088, "cells": 125, "mean_from_the_stack_with_no_layer": -0.046}, "r2SCAN": {"vacuum_step_hafnia_less_silica_eV": -1.341, "slab_gap_eV": 4.003, "highest_filled_state_shares": {"O": 0.93, "Si": 0.04, "Hf": 0.0, "P": 0.0, "Lu": 0.03}, "lowest_empty_state_shares": {"O": 0.47, "Si": 0.0, "Hf": 0.51, "P": 0.0, "Lu": 0.01}, "threshold_shift_V": 0.002, "largest_force_left_eV_per_angstrom": 0.116, "dopants": {"Lu": {"effective_coordination_number": 5.27, "oxygen_bond_angstrom": 2.221, "share_of_its_oxygens_on_Si": 0.54, "share_of_its_oxygens_on_Hf": 0.42}, "P": {"effective_coordination_number": 3.99, "oxygen_bond_angstrom": 1.533, "share_of_its_oxygens_on_Si": 0.12, "share_of_its_oxygens_on_Hf": 0.62}}, "Si_O_Si_bridges": 42, "oxygens_on_one_Si": 12, "O_O_bonds": 0}, "structure_from_the_learned_potentials": {"cell_angstrom": [10.5, 10.5, 29.0], "elements": "O Si O O O O Si O O O Si O O O Si O O Si O Si O Si O O O Si O Si Si O Si Si O O O O Si O O O O O Si O O O O O Si Si Si Si O O O O O O O O Si O O Si Si Si O O Si O Si O Hf O O O Hf Hf Hf O O O Hf Hf O O O Hf Hf O O Hf O O O O Hf O O Hf Hf Hf O O O O O O Hf O Hf O O O O O Hf O Hf Hf O Hf O Hf O O O O O O Hf O Hf O O O O O Hf Hf O O O O O O P P O O O O Lu O O O O O O Lu Lu Lu O Lu Lu O", "tags": "1010111101100101101110101000101111011100001000010010101001000001011011002222222111221221121211111221122211222111212121212121212122112212121112111111111111111111111111", "positions_angstrom": [[6.784, 2.827, 13.067], [9.276, 6.598, 8.735], [3.964, 7.395, 11.343], [2.996, 5.014, 5.018], [9.976, 4.088, 10.844], [8.55, 7.811, 12.467], [1.609, 5.489, 12.662], [5.624, 0.621, 13.401], [1.563, 6.036, 6.749], [8.736, 6.716, 10.251], [1.542, 10.298, 12.266], [9.256, 2.443, 7.302], [2.486, 1.594, 8.742], [0.134, 10.014, 13.014], [8.118, 1.306, 7.191], [8.776, 1.572, 10.907], [5.373, 5.571, 12.512], [5.619, 5.34, 8.289], [3.706, 0.918, 10.902], [2.781, 0.338, 9.725], [0.077, 5.958, 12.744], [3.418, 9.474, 7.272], [1.824, 2.731, 10.909], [8.483, 7.932, 8.216], [3.108, 8.936, 15.769], [4.455, 5.193, 5.721], [5.246, 6.572, 5.358], [1.819, 4.564, 6.085], [5.708, 1.833, 12.313], [4.248, 5.209, 7.379], [3.558, 7.886, 12.816], [0.916, 3.931, 10.242], [2.002, 4.415, 13.84], [2.349, 6.869, 13.278], [0.328, 7.123, 8.681], [7.918, 9.592, 10.431], [9.854, 0.312, 14.223], [2.171, 1.2, 12.921], [0.644, 3.569, 8.59], [4.739, 2.2, 7.435], [10.146, 8.079, 6.307], [4.772, 8.794, 6.696], [7.937, 8.013, 10.956], [6.522, 4.073, 7.77], [7.016, 1.912, 6.157], [3.622, 9.763, 8.875], [6.17, 6.789, 7.817], [6.238, 1.26, 10.916], [5.922, 2.996, 6.679], [5.887, 7.631, 6.443], [7.628, 0.749, 10.185], [8.675, 8.676, 6.791], [1.501, 10.269, 10.634], [8.685, 10.321, 6.84], [1.837, 5.132, 11.072], [0.257, 4.085, 5.982], [2.465, 3.141, 6.606], [0.605, 0.609, 15.264], [2.119, 8.528, 7.125], [7.323, 1.287, 8.606], [10.026, 3.853, 7.436], [3.101, 0.407, 6.539], [5.366, 3.873, 5.419], [5.292, 6.417, 11.172], [0.922, 7.451, 7.188], [9.162, 6.508, 13.289], [8.194, 5.204, 13.296], [9.201, 5.213, 7.836], [2.984, 2.085, 11.784], [5.287, 5.416, 9.863], [3.167, 1.871, 7.287], [7.318, 8.254, 5.953], [9.536, 2.366, 22.452], [8.181, 9.37, 23.913], [2.93, 5.866, 23.923], [8.18, 5.866, 23.914], [9.548, 5.865, 22.446], [6.879, 4.114, 23.552], [9.548, 9.368, 22.444], [7.527, 3.514, 15.674], [4.043, 2.46, 20.322], [6.865, 9.2, 19.691], [1.634, 7.616, 23.553], [6.885, 7.617, 23.544], [3.996, 0.749, 18.198], [8.122, 0.63, 21.963], [5.731, 2.368, 23.981], [10.459, 2.325, 18.694], [8.243, 7.722, 19.917], [2.872, 4.109, 21.972], [1.143, 7.292, 18.815], [1.626, 0.618, 23.56], [8.851, 3.078, 17.727], [4.176, 9.453, 20.286], [2.828, 1.586, 15.743], [9.408, 0.436, 18.345], [5.405, 9.779, 18.418], [0.478, 2.366, 23.982], [5.401, 4.114, 22.168], [4.956, 2.508, 17.326], [2.719, 3.954, 19.816], [4.296, 5.867, 22.45], [0.152, 4.114, 22.17], [5.74, 5.872, 23.972], [0.955, 5.607, 16.547], [9.262, 2.165, 20.283], [2.884, 7.619, 21.968], [5.4, 0.62, 22.168], [4.284, 2.368, 22.459], [1.278, 0.745, 17.658], [2.901, 0.693, 19.874], [3.511, 5.833, 20.162], [5.741, 9.365, 23.974], [9.261, 1.752, 13.824], [5.411, 7.618, 22.156], [6.448, 3.846, 17.862], [6.879, 0.619, 23.551], [3.283, 3.642, 17.868], [4.295, 9.368, 22.452], [0.174, 9.29, 18.338], [2.922, 2.369, 23.941], [2.942, 7.748, 19.705], [8.123, 4.108, 21.964], [4.714, 7.635, 16.032], [0.489, 5.87, 23.977], [1.725, 9.554, 19.624], [2.93, 9.37, 23.924], [4.223, 7.964, 18.147], [0.152, 0.621, 22.169], [2.871, 0.63, 21.973], [2.628, 4.326, 15.837], [6.502, 1.087, 18.681], [1.627, 4.114, 23.559], [8.172, 2.368, 23.932], [9.018, 7.818, 18.059], [0.163, 7.617, 22.16], [0.264, 8.779, 16.495], [8.136, 7.619, 21.959], [8.033, 0.58, 19.807], [10.328, 5.855, 18.229], [9.416, 9.277, 20.292], [0.488, 9.364, 23.975], [0.748, 4.292, 19.04], [9.325, 6.06, 20.143], [8.403, 5.408, 17.251], [6.198, 9.0, 16.738], [1.412, 1.432, 16.275], [7.795, 3.998, 17.128], [3.351, 6.176, 15.829], [4.68, 8.196, 13.93], [2.728, 9.322, 12.814], [6.407, 7.553, 10.933], [8.156, 8.069, 16.008], [5.485, 1.101, 16.004], [4.324, 2.759, 12.374], [9.559, 7.12, 14.745], [1.528, 2.145, 19.955], [8.582, 10.086, 14.944], [4.589, 3.728, 15.628], [1.393, 7.415, 15.44], [3.951, 0.03, 14.661], [7.198, 1.394, 14.795], [0.888, 2.85, 16.518], [6.213, 4.877, 14.264], [8.833, 3.178, 12.263], [6.442, 6.66, 15.487]]}, "structure_after_r2SCAN": {"cell_angstrom": [10.5, 10.5, 29.0], "elements": "O Si O O O O Si O O O Si O O O Si O O Si O Si O Si O O O Si O Si Si O Si Si O O O O Si O O O O O Si O O O O O Si Si Si Si O O O O O O O O Si O O Si Si Si O O Si O Si O Hf O O O Hf Hf Hf O O O Hf Hf O O O Hf Hf O O Hf O O O O Hf O O Hf Hf Hf O O O O O O Hf O Hf O O O O O Hf O Hf Hf O Hf O Hf O O O O O O Hf O Hf O O O O O Hf Hf O O O O O O P P O O O O Lu O O O O O O Lu Lu Lu O Lu Lu O", "tags": "1010111101100101101110101000101111011100001000010010101001000001011011002222222111221221121211111221122211222111212121212121212122112212121112111111111111111111111111", "positions_angstrom": [[6.605, 2.75, 12.933], [9.276, 6.598, 8.735], [3.797, 7.399, 11.144], [2.996, 5.014, 5.018], [9.842, 4.035, 10.772], [8.357, 7.779, 12.425], [1.421, 5.434, 12.523], [5.442, 0.534, 13.24], [1.563, 6.036, 6.749], [8.66, 6.705, 10.223], [1.325, 10.244, 12.121], [9.256, 2.443, 7.302], [2.486, 1.594, 8.742], [-0.114, 9.989, 12.812], [8.118, 1.306, 7.191], [8.628, 1.494, 10.963], [5.094, 5.592, 12.436], [5.619, 5.34, 8.289], [3.562, 0.852, 10.941], [2.716, 0.309, 9.692], [-0.092, 5.965, 12.624], [3.418, 9.474, 7.272], [1.656, 2.68, 10.915], [8.483, 7.932, 8.216], [2.851, 8.853, 15.54], [4.455, 5.193, 5.721], [5.246, 6.572, 5.358], [1.819, 4.564, 6.085], [5.524, 1.762, 12.179], [4.248, 5.209, 7.379], [3.359, 7.833, 12.63], [0.803, 3.892, 10.214], [1.754, 4.301, 13.649], [2.212, 6.769, 13.116], [0.328, 7.123, 8.681], [7.782, 9.552, 10.378], [9.635, 0.236, 14.071], [1.983, 1.099, 12.871], [0.644, 3.569, 8.59], [4.739, 2.2, 7.435], [10.146, 8.079, 6.307], [4.772, 8.794, 6.696], [7.801, 7.982, 10.897], [6.522, 4.073, 7.77], [7.016, 1.912, 6.157], [3.622, 9.763, 8.875], [6.17, 6.789, 7.817], [6.077, 1.222, 10.777], [5.922, 2.996, 6.679], [5.887, 7.631, 6.443], [7.518, 0.703, 10.161], [8.675, 8.676, 6.791], [1.357, 10.27, 10.488], [8.685, 10.321, 6.84], [1.693, 5.12, 10.94], [0.257, 4.085, 5.982], [2.465, 3.141, 6.606], [0.409, 0.455, 15.098], [2.119, 8.528, 7.125], [7.323, 1.287, 8.606], [10.026, 3.853, 7.436], [3.101, 0.407, 6.539], [5.366, 3.873, 5.419], [5.127, 6.414, 11.086], [0.922, 7.451, 7.188], [8.964, 6.439, 13.176], [7.985, 5.149, 13.154], [9.201, 5.213, 7.836], [2.806, 2.034, 11.786], [5.23, 5.357, 9.838], [3.167, 1.871, 7.287], [7.318, 8.254, 5.953], [9.18, 2.263, 22.159], [7.825, 9.267, 23.62], [2.574, 5.762, 23.63], [7.824, 5.762, 23.621], [9.193, 5.762, 22.153], [6.523, 4.01, 23.259], [9.192, 9.264, 22.151], [7.236, 3.418, 15.502], [3.707, 2.357, 20.024], [6.535, 9.106, 19.405], [1.278, 7.512, 23.26], [6.53, 7.513, 23.251], [3.678, 0.649, 17.936], [7.766, 0.527, 21.669], [5.375, 2.265, 23.688], [10.156, 2.224, 18.463], [7.872, 7.595, 19.629], [2.516, 4.005, 21.678], [0.844, 7.171, 18.568], [1.27, 0.515, 23.267], [8.553, 2.987, 17.526], [3.845, 9.367, 19.998], [2.577, 1.529, 15.583], [9.096, 0.335, 18.067], [5.076, 9.69, 18.155], [0.122, 2.263, 23.689], [5.045, 4.01, 21.875], [4.671, 2.405, 17.142], [2.381, 3.863, 19.559], [3.94, 5.763, 22.157], [-0.203, 4.01, 21.876], [5.385, 5.768, 23.679], [0.696, 5.492, 16.33], [8.921, 2.052, 20.013], [2.529, 7.515, 21.675], [5.044, 0.517, 21.875], [3.928, 2.264, 22.166], [1.026, 0.67, 17.49], [2.539, 0.596, 19.58], [3.214, 5.734, 19.9], [5.386, 9.261, 23.681], [9.078, 1.716, 13.792], [5.055, 7.514, 21.863], [6.154, 3.771, 17.694], [6.523, 0.516, 23.258], [2.969, 3.539, 17.633], [3.94, 9.264, 22.159], [-0.145, 9.178, 18.125], [2.566, 2.266, 23.648], [2.631, 7.643, 19.434], [7.767, 4.004, 21.671], [4.436, 7.543, 15.8], [0.133, 5.766, 23.684], [1.392, 9.429, 19.411], [2.574, 9.266, 23.631], [3.944, 7.854, 17.896], [-0.204, 0.517, 21.876], [2.515, 0.526, 21.68], [2.372, 4.225, 15.655], [6.176, 1.008, 18.43], [1.272, 4.01, 23.266], [7.817, 2.265, 23.638], [8.711, 7.73, 17.796], [-0.193, 7.514, 21.866], [0.069, 8.693, 16.305], [7.78, 7.515, 21.666], [7.715, 0.469, 19.525], [10.026, 5.752, 17.972], [9.054, 9.154, 20.013], [0.132, 9.26, 23.682], [0.432, 4.195, 18.792], [9.006, 5.974, 19.873], [8.093, 5.32, 17.047], [5.898, 8.944, 16.469], [1.161, 1.34, 16.095], [7.491, 3.909, 16.951], [3.091, 6.075, 15.637], [4.477, 8.182, 13.732], [2.457, 9.214, 12.644], [6.277, 7.51, 10.852], [7.827, 7.982, 15.778], [5.219, 1.033, 15.81], [4.157, 2.721, 12.327], [9.333, 6.999, 14.652], [1.186, 2.065, 19.755], [8.351, 9.992, 14.745], [4.335, 3.648, 15.442], [1.141, 7.312, 15.238], [3.719, -0.038, 14.478], [6.971, 1.295, 14.659], [0.568, 2.732, 16.289], [5.951, 4.764, 14.117], [8.691, 3.155, 12.233], [6.172, 6.559, 15.3]]}, "run_times": ["melt and quench of 2 cells with the learned potential PET-MAD, 64 runs (166 atoms): 4,031 to 7,036 s each on 4 vCPUs (AMD EPYC).", "r²SCAN relaxation, 126 runs (166 atoms): 109 to 1,159 s each on 16 vCPUs (AMD EPYC, Intel Xeon).", "HSE06 single point, 4 runs (166 atoms): 487 to 1,197 s each on 16 vCPUs (AMD EPYC, Intel Xeon)."]}